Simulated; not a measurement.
{"formula": "ZrNiP2", "space_group": "P4/nmm", "property": "surface energy and work function", "of": {"face": "(0 0 1)", "termination": "half a plane of P, with Zr at 2.06 Å beneath it as cut"}, "method": {"name": "r²SCAN on a slab", "program": "dft", "known_error": "In our r²SCAN tests, work functions were 0.2 eV too low on average and up to 0.7 (37 faces of 16 crystals), and five elements' mean surface energies within 21% of measurement; compounds' are untested."}, "notes": ["The surface stress is rough: in our test on one face of a metal, it went from 0.8 to 1.9 N/m with the mesh and the thickness.", "The cut leaves half of one plane on each side, and a face that ends in a whole plane can have very different values.", "The cut breaks 30.9 Zr–P (2.74 Å) and 15.5 P–P (2.54 Å) bonds per nm², for the two new faces together.", "The slab is bare and stoichiometric. A learned potential (PET-OMat) chose its cut and starting positions, from which r²SCAN relaxed it. A reconstruction may have been missed, and no other thickness was tried."], "structure": {"origin_choice": 2, "cell": {"a": 3.597, "c": 8.942}, "sites": [["Zr", "2c", 0.25, 0.25, 0.2695], ["Ni", "2a", 0.75, 0.25, 0], ["P", "2b", 0.75, 0.25, 0.5], ["P", "2c", 0.25, 0.25, 0.8469]], "relaxed_in": "r²SCAN", "starting_structure": "a calculated one from the Materials Project", "slab": {"atoms": 32, "thickness_A": 17.9, "surface_cell": {"a": 3.6, "b": 7.19, "gamma": 90.0}}}, "values": {"surface_energy_J_per_m2": 1.33, "work_function_eV": 5.08, "tensile_surface_stress_averaged_over_directions_N_per_m": 1.6, "outer_atoms_move_out_from_slab_middle_A": {"P": {"least": -0.16, "greatest": 0.21}}}, "ground_state": {"method": "r²SCAN", "program": "dft", "energy_above_hull_meV_per_atom": 25, "magnetic_order": "none"}, "run_times": {"this_property": ["The learned potential PET-OMat, first guess at the structure, which DFT may not use (8 atoms): 7 s on 4 vCPUs (Intel Xeon).", "The learned potential PET-OMat, screening and relaxations of candidate slabs, 3 runs (at most 112 atoms): from 24 s (1 face) to 1.9 min (12 faces) on 16 vCPUs (Intel Xeon), summing to 2.7 min.", "r²SCAN relaxation in a fixed cell, 3 runs (cell with vacuum): from 25 s (24 atoms, 55 k-points, 6 steps) to 50 s (40 atoms, 32 k-points, 6 steps) on 16 vCPUs (AMD EPYC), summing to 2.0 min.", "r²SCAN single point, 4 runs: from 23 s (16 atoms, 1,024 k-points) to 52 s (32 atoms, 128 k-points, cell with vacuum) on 16 vCPUs (AMD EPYC), summing to 2.4 min.", "r²SCAN single point, 2 runs (8 atoms): 42 s (2,128 k-points) and 1.9 min (1,980 k-points) on 4 vCPUs (AMD EPYC).", "Together these used 2.1 vCPU-hours.", "These runs were for 3 cuts of its faces together."]}}